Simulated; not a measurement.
{"step": "SiI3* → SiI2* + I*", "face": "Mo₅Si₃(110)", "about": "Part of a network of reactions for the thermal atomic layer deposition of Mo5Si3 on itself. The slab was cut from the crystal at rev-vdW-DF2's lattice (a = 9.661, c = 4.905 Å), and is 6.8 Å thick, with its lowest 39% of atoms held and Si outermost. In rev-vdW-DF2 it had the lowest surface energy of 18 endings of 3 low-index faces that aren't polar, each in its smallest cell, at chemical potentials midway between those of the film's equilibria with its two neighbouring solids. In rev-vdW-DF2's tests of this slab with Cl, CO and an adatom, a finer k-mesh than the energies' moved an energy of adsorption by up to 0.01 eV (0.7%), a wider cell (where the site was the same) by 0.010 eV (0.5%), and more held layers by 0.11 eV (5.8%), where the percentages are of those energies' mean size.", "method": "Plane-wave PAW DFT in our DFT code. rev-vdW-DF2 made the structures and vibrations, from starts that learned potentials proposed, and r²SCAN+rVV10, optB88-vdW and RPBE are single points on those structures. optB88-vdW is close kin to rev-vdW-DF2, so their agreement shows little, and RPBE has no dispersion, so it binds large fragments too weakly. A star marks what is adsorbed. Each fragment is alone in its cell on a clean face, where a film that grows is crowded and rough. Energies are electronic, with no zero-point energy unless they say so. The slab is Mo30Si24, with its lowest 21 atoms held, in a cell of 1.01 nm² by 22.5 Å, with a dipole correction. Its k-mesh is 2×2 shifted for structures and 3×3 for energies, which are extrapolated from a Gaussian smearing of 0.2 eV. Each energy had a search for lower electronic states. rev-vdW-DF2's also tested for a magnet, and the other methods have spin only where it found one. Wavenumbers are with the slab held still, so by the reduced mass the stretch of a bond to one of its atoms is too low, by up to about half where that atom is much the lighter. Reactants and products are each at their lowest found, and apart, from runs that aren't among those timed here. Atoms count as bonded within 1.22 times the sum of their covalent radii plus 0.1 Å, and hollows of different stacking aren't told apart.", "search": "The learned potential PET-MAD began 18 scans and 40 guesses with the bonds half made, and refined the lowest, which it also tried at 24 other places. Another learned potential climbed from 32 copies of the lowest tops. DFT tried 1 of the lowest paths, and a lower one may exist. Moves between sites and conformers are taken to be faster than the step. One calculator jumped between all these structures, which is the likely cause of any warning on its trajectory's energy.", "known_errors": ["Against 15 barriers of small molecules on Ru, Rh, Ir and NiAl, derived from measurements (three are those of functionals that match molecular beams, one of them RPBE), the mean absolute error was 0.41 eV (46% of the mean size) in rev-vdW-DF2, 0.50 (55%) in r²SCAN+rVV10, 0.35 (39%) in optB88-vdW and 0.16 (18%) in RPBE. On average rev-vdW-DF2 put the 7 from the gas 0.56 eV (77%) too low, the 5 splittings on the surface 0.29 eV (31%) too low and the 3 recombinations 0.28 eV (22%) too high. In rev-vdW-DF2, 29 differences between them of over 0.2 eV (0.87 on average) were 58% off, and 86% had the right sign. So rev-vdW-DF2 missed our pass mark (0.2 eV and 25%, with differences under 50% off and 85% right in sign). RPBE met it. Trends between faces are barely tested. No measured case had a halogen, a precursor or a large ligand, or was on Mo or a silicide.", "A random 162 steps were searched again on PET-MAD alone, about three times as hard and from another seed. In rev-vdW-DF2 its top was over 0.1 eV lower (about 14% of a typical barrier) in 24, and that much higher in 11. Only 10 of the lower ones were converged saddles that lead to the products, and those were at most 0.5 eV lower.", "As a test of the program alone, VASP made r²SCAN+rVV10 single points on the same structures for 1099 steps of smaller fragments without spin. Its barriers differed from our DFT code's by a mean 0.004 eV (0.6% of their mean size), and by at most 0.03."], "outcome": "The top is a saddle that was converged on DFT's forces, with a negative curvature along its mode. DFT relaxations from its two sides gave the structures before and after it. Those could stop at 0.05 eV/Å, so either may be a shelf and no true minimum. The saddle's mode hardly changes the reacting Si–I distance, so it's mainly another motion, such as a turn, a slide or an approach to the slab.", "top_above_the_reactants_eV": {"rev-vdW-DF2": 0.04, "r²SCAN+rVV10": 0.08, "optB88-vdW": 0.06, "RPBE": 0.06, "range": "0.04 eV, of values near zero (0.04 eV without RPBE)"}, "reaction_energy_eV": {"rev-vdW-DF2": -0.9, "r²SCAN+rVV10": -1.15, "optB88-vdW": -0.99, "RPBE": -1.3, "range": "0.40 eV, 37% of their mean size (0.25 eV without RPBE)", "signs": "agree"}, "rates": {"about": "By transition-state theory, at kT/h over the highest in free energy of the top and the two sides, with no tunnelling, diffusion or count of equivalent paths. Where two fragments meet, a constant is per site, and is to be multiplied by both coverages. The adsorbate's atoms vibrate harmonically on a rigid slab, with imaginary modes and those under 50 cm⁻¹ raised to that, which understates the entropy of what is loosely bound.", "°C": [200, 300, 400], "forward": {"rev-vdW-DF2_zero_point_change_to_the_top_eV": -0.01, "rev-vdW-DF2_prefactor_over_the_top_at_300_°C_per_s": "4.4e+12", "log10_rate_constant_per_s": {"rev-vdW-DF2": [12.3, 12.4, 12.4], "r²SCAN+rVV10": [11.9, 12.0, 12.1], "optB88-vdW": [12.1, 12.2, 12.3], "RPBE": [12.1, 12.2, 12.3], "range": [0.4, 0.4, 0.3], "range_without_RPBE": [0.4, 0.4, 0.3]}}, "backward": {"rev-vdW-DF2_zero_point_change_to_the_top_eV": -0.03, "rev-vdW-DF2_prefactor_over_the_top_at_300_°C_per_s": "4.2e+12", "log10_rate_constant_per_s": {"rev-vdW-DF2": [2.9, 4.6, 5.9], "r²SCAN+rVV10": [-0.2, 2.1, 3.7], "optB88-vdW": [1.7, 3.7, 5.0], "RPBE": [-1.6, 0.9, 2.7], "range": [4.5, 3.7, 3.2], "range_without_RPBE": [3.1, 2.5, 2.2]}}}, "in_rev-vdW-DF2": {"apart": {"SiI3*": "I to 2 Mo (×2); Si to 1 Si", "I*": "I to 2 Mo", "SiI2*": "Si to 2 Mo"}, "along_the_path": {"before": {"eV_against_the_top_on_the_structures_mesh": -0.03, "parting_Si2–I4_Å": 2.9, "bonded": "I to 2 Mo (×2); Si to 1 Si"}, "top": {"eV_against_the_top_on_the_structures_mesh": 0.0, "parting_Si2–I4_Å": 2.98, "bonded": "I to 2 Mo (×2); Si to 1 Si"}, "after": {"eV_against_the_top_on_the_structures_mesh": -1.02, "parting_Si2–I4_Å": 3.39, "bonded": "I to 2 Mo (×2); Si to 3 Mo and 3 Si; I to 2 Si"}}, "at_the_top": {"bonds_to_the_slab_Å": {"I1–Mo(s)": [2.81, 2.83], "Si2–Si(s)": [2.43], "I4–Mo(s)": [2.81, 2.83]}, "own_bonds_Å": {"I1–Si2": 2.96, "Si2–I3": 2.91, "Si2–I4": 2.98}, "bader_charge_e": -0.55, "bader_charges_e": {"I1": -0.3, "Si2": 0.41, "I3": -0.37, "I4": -0.3}, "work_function_eV": {"clean": 4.92, "with_it": 4.75}, "d_band_centre_of_the_bonded_atoms_when_clean_eV": -0.32, "largest_move_of_a_slab_atom_Å": 0.17, "wavenumbers_cm-1": "95i 37 37 68 71 80 88 89 103 121 125 256", "structure_Å": "I1 0.00 0.00 1.51; Si2 -1.71 2.41 1.43; I3 -3.53 0.47 2.61; I4 -4.26 3.95 1.51; Mo(s) 0.60 1.26 -0.93; Mo(s) -1.24 -0.74 -0.93; Si(s) -2.17 1.93 -0.92; Mo(s) -3.05 4.64 -0.93; Mo(s) -4.90 2.67 -0.93"}}, "run_times": ["a search for a fragment's poses with the learned potential PET-MAD (58 atoms): 222 s on 16 vCPUs (AMD EPYC).", "a search for a step's saddles with the learned potential PET-MAD (58 atoms): 701 s on 16 vCPUs (AMD EPYC).", "rev-vdW-DF2 search for a saddle and its ends in our DFT code, with the learned potential PET-MAD choosing the steps (58 atoms): 187 s on 16 vCPUs (AMD EPYC).", "rev-vdW-DF2 relaxation of a slab in our DFT code (54 atoms): 20 s on 16 vCPUs (AMD EPYC).", "rev-vdW-DF2 single point on a slab in our DFT code, with a search for lower electronic states, 3 runs (54 to 58 atoms): 14 to 193 s each on 16 vCPUs (AMD EPYC, Intel Xeon).", "r²SCAN+rVV10 single point on a slab in our DFT code, with a search for lower electronic states, 2 runs (54 to 58 atoms): 105 to 138 s each on 16 vCPUs (Intel Xeon).", "optB88-vdW single point on a slab in our DFT code, with a search for lower electronic states, 2 runs (54 to 58 atoms): 19 to 44 s each on 16 vCPUs (AMD EPYC, Intel Xeon).", "RPBE single point on a slab in our DFT code, with a search for lower electronic states, 2 runs (54 to 58 atoms): 16 to 45 s each on 16 vCPUs (AMD EPYC, Intel Xeon).", "searches for saddles and their ends with a learned potential, and not DFT (58 atoms): 19 s on one shared H100.", "rev-vdW-DF2 force constants of an adsorbate by finite differences in our DFT code (58 atoms): 316 s on 16 vCPUs (Intel Xeon)."]}